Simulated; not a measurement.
{"formula": "FeO", "space_group": "C2/c", "property": "magnetic ground state among collinear orders", "method": {"name": "r²SCAN+U (U = 2.5 eV on Fe)", "program": "dft", "known_error": "On oxides and halides with a U in our tests, it told rightly whether a magnet has a net moment or is an antiferromagnet in 158 of 184, missed measured ordered moments by 0.3 μB on average, and gave an order to 10 of 11 that really have none. Its competing phases and elements may have used one too. Put on one zero, their energies agreed within 0.13 meV per atom in nine of ten, but about one magnetic run in fifty ended in another state."}, "notes": ["The moments are spins alone, and a site's is that within a sphere whose radius is about 0.4 of its atom's shortest bond.", "In our tests on oxides, the gap in r²SCAN with a U missed measured ones by 0.5 eV on average, and was about as often too wide as too narrow.", "With a U, an order of the d orbitals can distort a crystal far more than it really does."], "caution": "Some of these results are doubtful; see the notes after them.", "values": {"magnetic_order": "antiferromagnetic", "kind_of_order_is_decided_in_this_method": true, "net_moment_μB_per_formula_unit": 0.0, "site_moments_μB": {"Fe": [3.39, -3.39]}, "list_of_orders": [{"order": "the ground state's order (spins opposed in 2/5 of the Fe–Fe pairs at 3.07 Å, all at 4.28 Å, all at 4.39 Å, 2/3 at 5.29 Å and 1/4 at 5.32 Å)", "energy_meV_per_magnetic_atom": -41}, {"order": "spins opposed in 3/5 of the Fe–Fe pairs at 3.07 Å, all at 4.28 Å, all at 4.39 Å, none at 5.29 Å and all at 5.32 Å", "energy_meV_per_magnetic_atom": -28}, {"order": "spins opposed in 3/5 of the Fe–Fe pairs at 3.07 Å, all at 4.28 Å, all at 4.39 Å, 2/3 at 5.29 Å and half at 5.32 Å", "energy_meV_per_magnetic_atom": -27}, {"order": "spins opposed in 3/10 of the Fe–Fe pairs at 3.07 Å, half at 4.28 Å, half at 4.39 Å, 2/3 at 5.29 Å and half at 5.32 Å", "energy_meV_per_magnetic_atom": -16.6}, {"order": "parallel spins", "energy_meV_per_magnetic_atom": 0}]}, "structure": {"cell": {"a": 5.416, "b": 3.06, "c": 5.362, "beta": 112.07}, "sites": [["Fe", "4c", 0.25, 0.25, 0], ["O", "4e", 0, 0.2037, 0.25]], "relaxed_in": "r²SCAN+U (U = 2.5 eV on Fe)", "starting_structure": "a calculated one from the Materials Project"}, "measured": ["The measured magnetic order is antiferromagnetic, in a type-II pattern, at low temperature, for the crystal whose published structure has space group Fm-3m (quoted by Abramova et al., arXiv:1108.4537, 2011).", "The measured ordered moment of its Fe atoms is 4.03 μB, for the composition Fe₀.₉₉O, at 8 K, by neutron diffraction, on a powder, for the crystal whose published structure has space group Fm-3m (Fjellvåg et al., American Mineralogist, 2002).", "A real order can be non-collinear, or repeat over a longer distance than any of the few arrangements that are calculated.", "An ordered moment that is measured by neutrons includes the orbital part, and in an antiferromagnet is lowered by zero-point fluctuations of the spins, while a calculated one is the spin within a sphere."], "ground_state": {"method": "r²SCAN+U", "program": "dft", "energy_above_hull_meV_per_atom": 10}, "notes_on_the_results": {"notes": ["By their coarse meshes of k-points, the list's energies can be several meV off.", "The crystal's relaxation began in space group C2/m with 4 atoms in the primitive cell, and didn't keep that symmetry.", "The lowest calculated mixture of competing phases rests on the fitted energy of Fe, with which that metal's compounds are usually off by 0.1 eV for each of its atoms, and seldom by over 0.3. Alloys and other metal-rich compounds of Fe are left out in r²SCAN+U, and one of them might lower the mixture.", "Spins are opposed in all of the Fe–Fe pairs at 3.01 Å and in none at 3.06 Å. The spins form alternating (100) layers, 2.5 Å apart. The pairs that O bridges at over 140° are Fe–O–Fe at 4.29 Å (175°) and 4.47 Å (173°), all opposed.", "This is the lowest state found from 12 collinear starts. The list's distances and energies, per Fe, are from rougher runs with fewer k-points, on the structure relaxed from parallel spins. With the two compared states relaxed and with the full k-points, this state lies 52 meV per Fe below parallel spins. The list leaves out further states, from −15.5 up.", "The electrons with a U may settle in several states, and this is the lowest that a search found in this cell. The orbitals with a U have less symmetry than the starting structure, and the atoms were free to follow."]}}